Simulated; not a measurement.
{"series": "Responses to fields and strains: Fluorite oxides with 1 Al on cation sites and 1 F on anion sites, in a cell of 32 formula units, stress-free", "what_changes": "the host", "about": "These values are gathered from the members' own records, and the series may have further members that aren't given here. A pair of members is compared in the methods that have both. The methods disagree on it if two put it in opposite orders, each by more than any stated margin, and it's otherwise too close to tell if one is within that margin. Signs are counted likewise. A percentage is null where the mean size is within the margin. Agreement between methods doesn't show that they're right.", "quantities": [{"quantity": "the polar phase's mean static permittivity", "methods_and_checks": ["DFT, for one domain at 0 K, from structures that the learned potential PET-MAD proposed. Each functional has its own relaxations. Against measurements, the static permittivity of stress-free cells in r²SCAN+rVV10 had errors of −31 to +145% (8 values) in HfO2 and its alloys and −11 to +27% (6 values) in ZrO2 and its alloys."], "members": [{"member": "Hf0.5Zr0.5O2", "r²SCAN+rVV10": 22.8, "r²SCAN": 23.5, "PBEsol": 24.1, "LDA": 22.6, "HSE06": 22.7}, {"member": "HfO2", "r²SCAN+rVV10": 20.8, "r²SCAN": 21.6, "PBEsol": 22.2, "LDA": 21.0, "HSE06": 20.9}, {"member": "ZrO2", "r²SCAN+rVV10": 24.8, "r²SCAN": 25.6, "PBEsol": 26.1, "LDA": 24.3, "HSE06": 24.7}], "agreement": {"margin": 0.2, "all methods": {"on_each_member's_sign": {"agree": 3, "disagree": 0}, "on_each_pair's_order": {"agree": 3, "disagree": 0}}, "r²SCAN against r²SCAN+rVV10": {"on_each_member's_sign": {"agree": 3, "disagree": 0}, "on_each_pair's_order": {"agree": 3, "disagree": 0}, "mean_difference": 0.767, "mean_absolute_difference_as_percent_of_the_mean_size": 3.4, "mean_absolute_difference_in_changes_between_members_as_percent_of_their_mean_size": 2.5}, "PBEsol against r²SCAN+rVV10": {"on_each_member's_sign": {"agree": 3, "disagree": 0}, "on_each_pair's_order": {"agree": 3, "disagree": 0}, "mean_difference": 1.33, "mean_absolute_difference_as_percent_of_the_mean_size": 5.8, "mean_absolute_difference_in_changes_between_members_as_percent_of_their_mean_size": 2.5}, "LDA against r²SCAN+rVV10": {"on_each_member's_sign": {"agree": 3, "disagree": 0}, "on_each_pair's_order": {"agree": 3, "disagree": 0}, "mean_difference": -0.167, "mean_absolute_difference_as_percent_of_the_mean_size": 1.3, "mean_absolute_difference_in_changes_between_members_as_percent_of_their_mean_size": 17.5}, "HSE06 against r²SCAN+rVV10": {"on_each_member's_sign": {"agree": 3, "disagree": 0}, "on_each_pair's_order": {"agree": 3, "disagree": 0}, "mean_difference": -0.0333, "mean_absolute_difference_as_percent_of_the_mean_size": 0.4, "mean_absolute_difference_in_changes_between_members_as_percent_of_their_mean_size": 5.0}}}, {"quantity": "the polar phase's e33, in C/m²", "methods_and_checks": ["DFT, for one domain at 0 K, from structures that the learned potential PET-MAD proposed. Each functional has its own relaxations. Signs are for an axis along the polarisation, as counted from the fluorite structure. This quantity wasn't checked against measurements in HfO2 or ZrO2."], "members": [{"member": "Hf0.5Zr0.5O2", "r²SCAN+rVV10": -1.52, "r²SCAN": -1.39, "PBEsol": -1.45, "LDA": -1.62, "HSE06": -1.37}, {"member": "HfO2", "r²SCAN+rVV10": -1.42, "r²SCAN": -1.32, "PBEsol": -1.36, "LDA": -1.48, "HSE06": -1.34}, {"member": "ZrO2", "r²SCAN+rVV10": -1.65, "r²SCAN": -1.48, "PBEsol": -1.55, "LDA": -1.77, "HSE06": -1.41}], "agreement": {"margin": 0.015, "all methods": {"on_each_member's_sign": {"agree": 3, "disagree": 0}, "on_each_pair's_order": {"agree": 3, "disagree": 0}}, "r²SCAN against r²SCAN+rVV10": {"on_each_member's_sign": {"agree": 3, "disagree": 0}, "on_each_pair's_order": {"agree": 3, "disagree": 0}, "mean_difference": 0.133, "mean_absolute_difference_as_percent_of_the_mean_size": 8.7, "mean_absolute_difference_in_changes_between_members_as_percent_of_their_mean_size": 30.4}, "PBEsol against r²SCAN+rVV10": {"on_each_member's_sign": {"agree": 3, "disagree": 0}, "on_each_pair's_order": {"agree": 3, "disagree": 0}, "mean_difference": 0.0767, "mean_absolute_difference_as_percent_of_the_mean_size": 5.0, "mean_absolute_difference_in_changes_between_members_as_percent_of_their_mean_size": 17.4}, "LDA against r²SCAN+rVV10": {"on_each_member's_sign": {"agree": 3, "disagree": 0}, "on_each_pair's_order": {"agree": 3, "disagree": 0}, "mean_difference": -0.0933, "mean_absolute_difference_as_percent_of_the_mean_size": 6.1, "mean_absolute_difference_in_changes_between_members_as_percent_of_their_mean_size": 26.1}, "HSE06 against r²SCAN+rVV10": {"on_each_member's_sign": {"agree": 3, "disagree": 0}, "on_each_pair's_order": {"agree": 3, "disagree": 0}, "mean_difference": 0.157, "mean_absolute_difference_as_percent_of_the_mean_size": 10.2, "mean_absolute_difference_in_changes_between_members_as_percent_of_their_mean_size": 69.6}}}, {"quantity": "the polar phase's d33 with its plane clamped, in pm/V", "methods_and_checks": ["DFT, for one domain at 0 K, from structures that the learned potential PET-MAD proposed. Each functional has its own relaxations. Signs are for an axis along the polarisation, as counted from the fluorite structure. This quantity wasn't checked against measurements in HfO2 or ZrO2."], "members": [{"member": "Hf0.5Zr0.5O2", "r²SCAN+rVV10": -3.91, "r²SCAN": -3.56, "PBEsol": -3.86, "LDA": -4.18, "HSE06": -3.42}, {"member": "HfO2", "r²SCAN+rVV10": -3.5, "r²SCAN": -3.25, "PBEsol": -3.52, "LDA": -3.69, "HSE06": -3.28}, {"member": "ZrO2", "r²SCAN+rVV10": -4.4, "r²SCAN": -3.91, "PBEsol": -4.28, "LDA": -4.74, "HSE06": -3.59}], "agreement": {"margin": 0.05, "all methods": {"on_each_member's_sign": {"agree": 3, "disagree": 0}, "on_each_pair's_order": {"agree": 3, "disagree": 0}}, "r²SCAN against r²SCAN+rVV10": {"on_each_member's_sign": {"agree": 3, "disagree": 0}, "on_each_pair's_order": {"agree": 3, "disagree": 0}, "mean_difference": 0.363, "mean_absolute_difference_as_percent_of_the_mean_size": 9.2, "mean_absolute_difference_in_changes_between_members_as_percent_of_their_mean_size": 26.7}, "PBEsol against r²SCAN+rVV10": {"on_each_member's_sign": {"agree": 3, "disagree": 0}, "on_each_pair's_order": {"agree": 3, "disagree": 0}, "mean_difference": 0.05, "mean_absolute_difference_as_percent_of_the_mean_size": 1.6, "mean_absolute_difference_in_changes_between_members_as_percent_of_their_mean_size": 15.6}, "LDA against r²SCAN+rVV10": {"on_each_member's_sign": {"agree": 3, "disagree": 0}, "on_each_pair's_order": {"agree": 3, "disagree": 0}, "mean_difference": -0.267, "mean_absolute_difference_as_percent_of_the_mean_size": 6.8, "mean_absolute_difference_in_changes_between_members_as_percent_of_their_mean_size": 16.7}, "HSE06 against r²SCAN+rVV10": {"on_each_member's_sign": {"agree": 3, "disagree": 0}, "on_each_pair's_order": {"agree": 3, "disagree": 0}, "mean_difference": 0.507, "mean_absolute_difference_as_percent_of_the_mean_size": 12.9, "mean_absolute_difference_in_changes_between_members_as_percent_of_their_mean_size": 65.6}}}, {"quantity": "the tetragonal phase's mean static permittivity", "methods_and_checks": ["DFT, for one domain at 0 K, from structures that the learned potential PET-MAD proposed. Each functional has its own relaxations. Against measurements, the static permittivity of stress-free cells in r²SCAN+rVV10 had errors of −31 to +145% (8 values) in HfO2 and its alloys and −11 to +27% (6 values) in ZrO2 and its alloys."], "members": [{"member": "Hf0.5Zr0.5O2", "note": "In r²SCAN and HSE06 the tetragonal cell has distorted with the cell's own period, and only 45 to 55% of the Hf and Zr that could have eight bonds keep them. That can halve its permittivity. The other methods are in a less distorted form.", "r²SCAN+rVV10": 57.0, "r²SCAN": 34.3, "PBEsol": 59.1, "LDA": 41.8, "HSE06": 29.3}, {"member": "HfO2", "note": "In r²SCAN+rVV10, r²SCAN, PBEsol and HSE06 the tetragonal cell has distorted with the cell's own period, and only 39 to 45% of the Hf and Zr that could have eight bonds keep them. That can halve its permittivity. The other methods are in a less distorted form. The tetragonal phase's atoms moved further after its cell was relaxed, which leaves a stress of 2.5 GPa in r²SCAN+rVV10 and 2.8 GPa in PBEsol.", "r²SCAN+rVV10": 28.2, "r²SCAN": 28.1, "PBEsol": 28.6, "LDA": 52.6, "HSE06": 26.2}, {"member": "ZrO2", "r²SCAN+rVV10": 45.4, "r²SCAN": 52.2, "PBEsol": 48.1, "LDA": 37.5, "HSE06": 49.0}], "agreement": {"margin": 0.4, "all methods": {"on_each_member's_sign": {"agree": 3, "disagree": 0}, "on_each_pair's_order": {"agree": 0, "disagree": 3}}, "r²SCAN against r²SCAN+rVV10": {"on_each_member's_sign": {"agree": 3, "disagree": 0}, "on_each_pair's_order": {"agree": 2, "disagree": 1}, "mean_difference": -5.33, "mean_absolute_difference_as_percent_of_the_mean_size": 22.7, "mean_absolute_difference_in_changes_between_members_as_percent_of_their_mean_size": 102.4}, "PBEsol against r²SCAN+rVV10": {"on_each_member's_sign": {"agree": 3, "disagree": 0}, "on_each_pair's_order": {"agree": 3, "disagree": 0}, "mean_difference": 1.73, "mean_absolute_difference_as_percent_of_the_mean_size": 4.0, "mean_absolute_difference_in_changes_between_members_as_percent_of_their_mean_size": 8.0}, "LDA against r²SCAN+rVV10": {"on_each_member's_sign": {"agree": 3, "disagree": 0}, "on_each_pair's_order": {"agree": 1, "disagree": 2}, "mean_difference": 0.433, "mean_absolute_difference_as_percent_of_the_mean_size": 36.4, "mean_absolute_difference_in_changes_between_members_as_percent_of_their_mean_size": 137.5}, "HSE06 against r²SCAN+rVV10": {"on_each_member's_sign": {"agree": 3, "disagree": 0}, "on_each_pair's_order": {"agree": 2, "disagree": 1}, "mean_difference": -8.7, "mean_absolute_difference_as_percent_of_the_mean_size": 25.5, "mean_absolute_difference_in_changes_between_members_as_percent_of_their_mean_size": 108.7}}}, {"quantity": "the monoclinic phase's mean static permittivity", "methods_and_checks": ["DFT, for one domain at 0 K, from structures that the learned potential PET-MAD proposed. Each functional has its own relaxations. Against measurements, the static permittivity of stress-free cells in r²SCAN+rVV10 had errors of −31 to +145% (8 values) in HfO2 and its alloys and −11 to +27% (6 values) in ZrO2 and its alloys."], "members": [{"member": "Hf0.5Zr0.5O2", "r²SCAN+rVV10": 18.2, "r²SCAN": 18.6, "PBEsol": 19.1, "LDA": 18.2, "HSE06": 17.8}, {"member": "HfO2", "r²SCAN+rVV10": 17.1, "r²SCAN": 17.4, "PBEsol": 18.0, "LDA": 17.3, "HSE06": 16.8}, {"member": "ZrO2", "r²SCAN+rVV10": 19.4, "r²SCAN": 19.8, "PBEsol": 20.3, "LDA": 19.2, "HSE06": 19.0}], "agreement": {"margin": 0.2, "all methods": {"on_each_member's_sign": {"agree": 3, "disagree": 0}, "on_each_pair's_order": {"agree": 3, "disagree": 0}}, "r²SCAN against r²SCAN+rVV10": {"on_each_member's_sign": {"agree": 3, "disagree": 0}, "on_each_pair's_order": {"agree": 3, "disagree": 0}, "mean_difference": 0.367, "mean_absolute_difference_as_percent_of_the_mean_size": 2.0, "mean_absolute_difference_in_changes_between_members_as_percent_of_their_mean_size": 4.3}, "PBEsol against r²SCAN+rVV10": {"on_each_member's_sign": {"agree": 3, "disagree": 0}, "on_each_pair's_order": {"agree": 3, "disagree": 0}, "mean_difference": 0.9, "mean_absolute_difference_as_percent_of_the_mean_size": 4.9, "mean_absolute_difference_in_changes_between_members_as_percent_of_their_mean_size": 0.0}, "LDA against r²SCAN+rVV10": {"on_each_member's_sign": {"agree": 3, "disagree": 0}, "on_each_pair's_order": {"agree": 3, "disagree": 0}, "mean_difference": 0.0, "mean_absolute_difference_as_percent_of_the_mean_size": 0.7, "mean_absolute_difference_in_changes_between_members_as_percent_of_their_mean_size": 17.4}, "HSE06 against r²SCAN+rVV10": {"on_each_member's_sign": {"agree": 3, "disagree": 0}, "on_each_pair's_order": {"agree": 3, "disagree": 0}, "mean_difference": -0.367, "mean_absolute_difference_as_percent_of_the_mean_size": 2.0, "mean_absolute_difference_in_changes_between_members_as_percent_of_their_mean_size": 4.3}}}]}